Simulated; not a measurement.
{"formula": "Mn2GaC", "space_group": "R3m", "property": "orbital make-up of the electronic states", "method": {"name": "r²SCAN, with Löwdin's projections of the states", "program": "our DFT code", "known_error": "In our tests on 61 crystals, our DFT code and VASP agreed within 0.05 eV on a centre and 1 point on a share nine times in ten, but another choice of orbitals often changes a share by 10 to 60% of itself, and typically moves a centre by 0.1 eV, or by 0.3 for an early metal's d and 0.7 for a metal's p."}, "notes": ["Our DFT code projects the states on free atoms' orbitals, made orthogonal by Löwdin's method, and our own script averages over energy, so counts and shares are approximate.", "A shell's centre is the mean energy of the middle 80% of its filled states, over all its element's atoms, and its marks are the means around their 10% and 90% points. Its count includes its share of the bonds, so a formally empty shell has one too.", "Energies are from the Fermi level, and states are counted down to −12 eV, or −17 for Ga 4s, Ga 4p and C 2p. A shell may have gaps between its marks, so its centre is a mean and needn't be a level. Weight in a distant band can pull a mark far out, and the centre too.", "Densities of states are of both spins, and are converged to about 5%, except beside narrow peaks and in dips. Those at the Fermi level are averaged over about 0.1 eV, so beside a steep edge they take in its tail.", "The rest of the states lies in shells that aren't named, such as most elements' outer s, or in no orbital, as between the atoms. Most metals' empty p shells aren't projected on, so their neighbours' counts and shares take in part of that weight.", "The remaining notes are on the crystal's structure and ground state.", "r²SCAN can give a metal moments that are too large, or that the real one lacks, and can choose the wrong order."], "caution": "The crystal's structure or ground state is in some doubt; see the notes after the results.", "structure": {"cell": {"a": 2.874, "c": 18.967}, "sites": [["Mn", "3a", 0, 0, 0], ["Mn", "3a", 0, 0, 0.2193], ["Ga", "3a", 0, 0, 0.4427], ["C", "3a", 0, 0, 0.6103]], "relaxed_in": "r²SCAN", "starting_structure": "a calculated one from the Alexandria database"}, "values": {"filled_shells": {"Mn 3d": {"electrons_per_atom": 5.6, "centre_eV": -2.89, "lower_mark_eV": -5.7, "upper_mark_eV": -0.9}, "Ga 4s": {"electrons_per_atom": 1.2, "centre_eV": -6.84, "lower_mark_eV": -10.2, "upper_mark_eV": -2.6}, "Ga 4p": {"electrons_per_atom": 2.3, "centre_eV": -4.05, "lower_mark_eV": null, "upper_mark_eV": -1.1}, "C 2p": {"electrons_per_atom": 3.4, "centre_eV": -5.4, "lower_mark_eV": -7.2, "upper_mark_eV": -3.1}}, "states_at_the_fermi_level_per_eV_per_atom": 0.41, "mean_states_per_eV_per_atom_in_ranges_from_the_fermi_level": {"−1.5 to 0 eV": 0.47, "−0.3 to 0 eV": 0.4, "0 to 0.3 eV": 0.35, "0 to 1.5 eV": 0.47}, "shares_at_the_fermi_level_percent": {"Mn 3d": 83, "Ga 4p": 7, "C 2p": 3, "Ga 4s": 1, "the rest": 6}, "states_at_the_fermi_level_per_eV_per_atom_of_its_element": {"Mn 3d": 0.68, "Ga 4s": 0.02, "Ga 4p": 0.12, "C 2p": 0.05}}, "ground_state": {"method": "r²SCAN", "program": "our DFT code", "energy_above_hull_meV_per_atom": 36, "magnetic_order": "antiferromagnetic"}, "notes_on_the_results": {"notes": ["Part of Ga 4p lies far down, among the s bands, which pull its lower mark down to −8.8 eV, so that isn't given as a value.", "Within 1.5 eV of the Fermi level the density of states, per eV and atom and averaged over about 0.1 eV, is highest (0.75) at the lower end of that range. Within 1.5 eV of the Fermi level it is lowest (0.22) at −0.45 eV.", "The remaining notes are on the crystal's structure and ground state.", "The crystal lies 36 meV per atom above another structure of this formula, one built by analogy with a form of Cr₂GaC, in space group P6_3/mmc."]}, "run_times": {"this_property": ["Our DFT code, r²SCAN single point with density of states (8 atoms, 14×14×14 k-mesh, 26×26×26 k-mesh for the density of states, spin-polarised): 89 s on 16 vCPUs (AMD EPYC)."]}}